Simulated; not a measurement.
{"fragment": "Si(CH3)3", "formula": "SiC3H9", "face": "Ir(111)", "about": "Part of a network of reactions for the thermal atomic layer deposition of Ir on itself. The slab was cut from the crystal at rev-vdW-DF2's lattice (a = 3.859 Å), and is 11.1 Å thick, with its lowest 67% of atoms held. In rev-vdW-DF2's tests of this slab with Cl, CO and an adatom, a finer k-mesh than the energies' moved an energy of adsorption by up to 0.02 eV (1.0%), a wider cell (where the site was the same) by 0.05 eV (2.3%), and more held layers by 0.06 eV (2.9%), where the percentages are of those energies' mean size.", "method": "Plane-wave PAW DFT. rev-vdW-DF2 made the structures and vibrations, from starts that learned potentials proposed, and r²SCAN+rVV10, optB88-vdW and RPBE are single points on those structures. optB88-vdW is close kin to rev-vdW-DF2, so their agreement shows little, and RPBE has no dispersion, so it binds large fragments too weakly. A star marks what is adsorbed. Each fragment is alone in its cell on a clean face, where a film that grows is crowded and rough. Energies are electronic, with no zero-point energy unless they say so. The slab is Ir96, with its lowest 64 atoms held, in a cell of 1.03 nm² by 27.5 Å, with a dipole correction. Its k-mesh is 2×2 shifted for structures and 3×3 shifted for energies, which are extrapolated from a Gaussian smearing of 0.2 eV. Each energy had a search for lower electronic states. rev-vdW-DF2's also tested for a magnet, and the other methods have spin only where it found one. Free molecules and solids were relaxed in rev-vdW-DF2 too, in cells and meshes of their own, and each method has one cutoff for them and the slab. Atoms count as bonded within 1.22 times the sum of their covalent radii plus 0.1 Å, and hollows of different stacking aren't told apart. Wavenumbers are with the slab held still, so by the reduced mass the stretch of a bond to one of its atoms is too low, by up to about half where that atom is much the lighter.", "search": "The learned potential PET-MAD relaxed 112 starts, which were made by docking it at random sites. It then tried 64 changes to the lowest. Another learned potential relaxed 144 more starts. DFT relaxed 2 of the proposed structures.", "known_errors": ["Against 9 binding energies of H, O and small molecules on Ru, Rh and Ir, derived from measurements, the mean absolute error was 0.33 eV (29% of the mean size) in rev-vdW-DF2, 0.49 (43%) in r²SCAN+rVV10, 0.33 (29%) in optB88-vdW and 0.29 (25%) in RPBE. In rev-vdW-DF2, all of them were too strong. RPBE's error is mostly that of NH₃ and two alkanes, which it binds too weakly or not at all. In rev-vdW-DF2, 7 differences between them of over 0.2 eV (0.61 on average) were 25% off, and 100% had the right sign. So rev-vdW-DF2 missed our pass mark (0.2 eV and 25%, with differences under 50% off and 85% right in sign). Trends between faces are barely tested. No measured case had a halogen, a precursor or a large ligand, or was on Mo or a compound.", "A random 75 early fragments were searched again, about three times as hard and from another seed. In rev-vdW-DF2 that found a state over 0.1 eV lower (3% of a mean formation energy) in 6 of them, by at most 0.8 eV. The larger ones among them had had about 50 to 65 starts on PET-MAD, where later ones have 112."], "formation_energy_eV": {"reaction": "3 CH4(g) + SiH4(g) → Si(CH3)3* + 3.5 H2(g)", "rev-vdW-DF2": -0.72, "r²SCAN+rVV10": -0.91, "optB88-vdW": -0.79, "RPBE": 0.61, "range": "1.52 eV, 201% of their mean size (0.19 eV without RPBE)", "signs": "differ, but only by RPBE's"}, "in_rev-vdW-DF2": {"bonded": "Si to 1 Ir", "bonds_to_the_slab_Å": {"Si5–Ir(s)": [2.44]}, "own_bonds_Å": {"C1–Si5": 1.89, "Si5–C6": 1.89, "Si5–C10": 1.89}, "bader_charge_e": 0.47, "bader_charges_e": {"C1": -0.7, "Si5": 2.5, "C6": -0.7, "C10": -0.7}, "work_function_eV": {"clean": 5.75, "with_it": 5.26}, "d_band_centre_of_the_bonded_atoms_when_clean_eV": -2.13, "largest_move_of_a_slab_atom_Å": 0.12, "wavenumbers_cm-1": "43 48 49 157 157 176 206 209 209 222 225 296 601 654 657 657 713 714 802 817 818 1219 1219 1232 1378 1379 1379 1392 1392 1397 2907 2908 2908 2978 2980 2982 2984 2985 2986", "structure_Å": "C1 0.00 0.00 3.25; H2 0.93 0.49 2.93; H3 -0.04 0.03 4.35; H4 0.05 -1.05 2.93; Si5 -1.53 0.87 2.56; C6 -3.04 -0.02 3.25; H7 -3.09 -1.08 2.93; H8 -3.00 0.00 4.36; H9 -3.98 0.46 2.94; C10 -1.54 2.63 3.25; H11 -2.44 3.19 2.95; H12 -0.66 3.20 2.93; H13 -1.53 2.57 4.36; Ir(s) -1.54 0.88 0.12"}, "run_times": ["a search for a fragment's poses with the learned potential PET-MAD (109 atoms): 673 s on 16 vCPUs (Intel Xeon).", "relaxations with a learned potential, and not DFT (109 atoms): 19 s on one shared H100.", "rev-vdW-DF2 relaxation of a slab, 3 runs (96 to 109 atoms): 58 to 395 s each on 16 vCPUs (AMD EPYC, Intel Xeon).", "rev-vdW-DF2 single point on a slab, with a search for lower electronic states, 3 runs (96 to 109 atoms): 30 to 1,331 s each on 16 vCPUs (AMD EPYC, Intel Xeon).", "r²SCAN+rVV10 single point on a slab, with a search for lower electronic states, 2 runs (96 to 109 atoms): 206 to 236 s each on 16 vCPUs (AMD EPYC).", "optB88-vdW single point on a slab, with a search for lower electronic states, 2 runs (96 to 109 atoms): 52 to 243 s each on 16 vCPUs (AMD EPYC, Intel Xeon).", "RPBE single point on a slab, with a search for lower electronic states, 2 runs (96 to 109 atoms): 39 to 88 s each on 16 vCPUs (AMD EPYC).", "rev-vdW-DF2 force constants of an adsorbate by finite differences in the DFT code, 3 runs (109 atoms): 1,357 to 2,105 s each on 16 vCPUs (Intel Xeon)."]}